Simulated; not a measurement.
{"formula": "CoZr6N4", "space_group": "Cmcm", "property": "plasma frequency and Fermi velocity", "method": {"name": "r²SCAN", "program": "The DFT code and BoltzTraP2 26.3.1", "known_error": "In our tests on 28 metals, its plasma frequencies missed the measured ones by 13% in the median and were mostly too high, most of all in the magnets Fe and FeSn, at 1.7 and 2.6 times the measured."}, "notes": ["BoltzTraP2 interpolated the bands from 2320 irreducible k-points. The sums over the Fermi surface are at 300 K, without spin–orbit coupling. The plasma frequency is Drude's, unscreened. All electrons are taken to have one mean free path λ, which isn't calculated. Correlations that make electrons heavier are left out.", "These are the figures of the magnetic order that is given, and can change much with that order.", "The remaining notes are on the crystal's structure and ground state.", "r²SCAN can give a metal moments that are too large, or that the real one lacks, and can choose the wrong order."], "caution": "The crystal's structure or ground state is in some doubt; see the notes after the results.", "values": {"plasma_frequency_eV": 3.08, "rms_fermi_velocity_1e5_m_per_s": 3.62, "resistivity_times_mean_free_path_1e-16_ohm_m2": 20.0, "lowest_plasma_frequency_eV": 2.0, "highest_plasma_frequency_eV": 3.53, "resistivity_times_mean_free_path_along_best_axis_1e-16_ohm_m2": 15.9, "resistivity_times_mean_free_path_along_worst_axis_1e-16_ohm_m2": 38.4}, "structure": {"cell": {"a": 3.264, "b": 10.962, "c": 17.109}, "sites": [["Co", "4c", 0, 0.1598, 0.25], ["Zr", "4a", 0, 0, 0], ["Zr", "4c", 0, 0.8389, 0.25], ["Zr", "8f", 0, 0.2748, 0.0805], ["Zr", "8f", 0, 0.4583, 0.6552], ["N", "8f", 0, 0.094, 0.6205], ["N", "8f", 0, 0.3627, 0.5394]], "relaxed_in": "r²SCAN", "starting_structure": "a calculated one from the Alexandria database"}, "ground_state": {"method": "r²SCAN", "program": "dft", "energy_above_hull_meV_per_atom": 0, "magnetic_order": "antiferromagnetic", "kind_of_order_is_decided_in_this_method": false}, "notes_on_the_results": {"notes": ["The plasma frequency is 3.53 eV along b, 3.47 along a and 2.00 along c, with a root mean square of 3.08. On their own k-mesh, these sums have 0.39 states per eV and atom at the Fermi level.", "The resistivity times λ is 15.9 × 10⁻¹⁶ Ω m² along b, 16.3 along a and 38.4 along c, with a harmonic mean of 20.0.", "The remaining notes are on the crystal's structure and ground state.", "The magnetic order is undecided, since the lowest states are too close to rank with confidence."]}, "run_times": {"this_property": ["r²SCAN single point with band energies, 14 runs (22 atoms, 384 k-points, spin-polarised): from 2.1 min (bands at 143 k-points) to 3.9 min (bands at 320 k-points) on 16 vCPUs (AMD EPYC), summing to 39 min.", "BoltzTraP2, band interpolation and Boltzmann transport, 5 runs (22 atoms, 20 bands): from 7 s (72 irreducible k-points) to 55 s (2,320 irreducible k-points) on 4 vCPUs (AMD EPYC), summing to 89 s.", "Together these used 11 vCPU-hours."]}}